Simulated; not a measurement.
{"formula": "Mg5Pt6Ge", "space_group": "Cmmm", "property": "orbital make-up of the electronic states", "method": {"name": "r²SCAN, with Löwdin's projections of the states", "program": "our DFT code", "known_error": "In our tests on 61 crystals, our DFT code and VASP agreed within 0.05 eV on a centre and 1 point on a share nine times in ten, but another choice of orbitals often changes a share by 10 to 60% of itself, and typically moves a centre by 0.1 eV, or by 0.3 for an early metal's d and 0.7 for a metal's p."}, "notes": ["Our DFT code projects the states on free atoms' orbitals, made orthogonal by Löwdin's method, and our own script averages over energy, so counts and shares are approximate.", "A shell's centre is the mean energy of the middle 80% of its filled states, over all its element's atoms, and its marks are the means around their 10% and 90% points. Its count includes its share of the bonds, so a formally empty shell has one too.", "Energies are from the Fermi level, and states are counted down to −12 eV, or −17 for Ge 4s and Ge 4p. A shell may have gaps between its marks, so its centre is a mean and needn't be a level. Weight in a distant band can pull a mark far out, and the centre too.", "Densities of states are of both spins, and are converged to about 5%, except beside narrow peaks and in dips. Those at the Fermi level are averaged over about 0.1 eV, so beside a steep edge they take in its tail.", "These states are calculated without spin–orbit coupling, which would split Pt 5d."], "caution": "Some of these results are doubtful; see the notes after them.", "values": {"filled_shells": {"Pt 5d": {"electrons_per_atom": 9.3, "centre_eV": -3.65, "lower_mark_eV": -5.5, "upper_mark_eV": -2.1}, "Ge 4s": {"electrons_per_atom": 1.6, "centre_eV": -9.55, "lower_mark_eV": -11.4, "upper_mark_eV": -2.0}, "Ge 4p": {"electrons_per_atom": 3.1, "centre_eV": -4.89, "lower_mark_eV": -7.5, "upper_mark_eV": -0.9}}, "states_at_the_fermi_level_per_eV_per_atom": 0.22, "mean_states_per_eV_per_atom_in_ranges_from_the_fermi_level": {"−1.5 to 0 eV": 0.26, "−0.3 to 0 eV": 0.21, "0 to 0.3 eV": 0.24, "0 to 1.5 eV": 0.3}, "shares_at_the_fermi_level_percent": {"Pt 5d": 34, "Ge 4p": 15, "Ge 4s": 3, "the rest": 48}, "states_at_the_fermi_level_per_eV_per_atom_of_its_element": {"Pt 5d": 0.15, "Ge 4s": 0.076, "Ge 4p": 0.4}}, "structure": {"cell": {"a": 4.135, "b": 12.404, "c": 7.183}, "sites": [["Mg", "2a", 0, 0, 0], ["Mg", "4i", 0, 0.3331, 0], ["Mg", "4j", 0, 0.3322, 0.5], ["Pt", "4l", 0, 0.5, 0.2615], ["Pt", "8n", 0, 0.1649, 0.2559], ["Ge", "2d", 0, 0, 0.5]], "relaxed_in": "r²SCAN", "starting_structure": "a calculated one from the Alexandria database"}, "ground_state": {"method": "r²SCAN", "program": "our DFT code", "energy_above_hull_meV_per_atom": 24, "magnetic_order": "none"}, "notes_on_the_results": {"notes": ["Within 1.5 eV of the Fermi level the density of states, per eV and atom and averaged over about 0.1 eV, is highest (0.42) at +0.75 eV. Within 1.5 eV of the Fermi level it is lowest (0.20) at −0.25 eV.", "The rest of the states lies in shells that aren't named, such as most elements' outer s, or in no orbital, as between the atoms. At the Fermi level it is so large that the named shells are a poor description. Most metals' empty p shells aren't projected on, so their neighbours' counts and shares take in part of that weight."]}, "run_times": {"this_property": ["Our DFT code, r²SCAN single point with density of states (12 atoms, 405 k-points, 2,601-point k-mesh for the density of states): 47 s on 16 vCPUs (AMD EPYC)."]}}